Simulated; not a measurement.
{"formula": "W3O7F", "space_group": "Cmmm", "property": "magnetic ground state among collinear orders", "method": {"name": "r²SCAN+U (U = 3 eV on W)", "program": "dft", "known_error": "On oxides and halides with a U in our tests, it told rightly whether a magnet has a net moment or is an antiferromagnet in 158 of 184, missed measured ordered moments by 0.3 μB on average, and gave an order to 10 of 11 that really have none. Its competing phases and elements may have used any of our builds. Put on one zero, their energies agreed within 0.13 meV per atom in nine of ten, but about one magnetic run in fifty ended in another state."}, "notes": ["The moments are spins alone, and a site's is that within a sphere whose radius is about 0.4 of its atom's shortest bond. That holds only a third to three quarters of a 4d or 5d ion's spin.", "A label such as W1 counts that element's sites, in the structure's order.", "The values with spin–orbit coupling rest on a further run, with no atom moved and the spins started along c. All the others leave it out.", "The magnetic orders were compared without spin–orbit coupling, which is strong on W, and can change which is lowest.", "A U can give moments to a compound with one d electron that really has none, as it does the metal SrVO₃, and VO₂, whose ions really pair."], "caution": "Some of these results are doubtful; see the notes after them.", "structure": {"cell": {"a": 6.247, "b": 10.881, "c": 3.794}, "sites": [["W", "2a", 0, 0, 0], ["W", "4i", 0, 0.3036, 0], ["O", "2d", 0, 0, 0.5], ["O", "4j", 0, 0.3084, 0.5], ["O", "8p", 0.1893, 0.1503, 0], ["F", "2b", 0.5, 0, 0]], "relaxed_in": "r²SCAN+U (U = 3 eV on W)", "starting_structure": "a calculated one from the Materials Project"}, "values": {"magnetic_order": "antiferromagnetic", "kind_of_order_is_decided_in_this_method": false, "net_moment_μB_per_formula_unit": 0.0, "site_moments_μB": {"W1": [0.64, -0.64], "W2": [0.38, -0.38], "O1": [0.1, -0.1], "O2": [0.08, -0.08]}, "with_spin_orbit": {"sizes_of_spin_moments_μB": {"W": {"from": 0.37, "to": 0.63}}}, "without_it_on_the_same_k_points": {"sizes_of_spin_moments_μB": {"W": {"from": 0.38, "to": 0.64}}}, "list_of_orders": [{"order": "parallel spins", "energy_meV_per_magnetic_atom": 0}, {"order": "the ground state's order (spins opposed in none of the W1–W2 pairs at 3.31 Å, half of the W2–W2 pairs at 3.33 Å, half of the W1–W2 pairs at 3.79 Å and all of the W2–W2 pairs at 4.28 Å)", "energy_meV_per_magnetic_atom": 0.6}, {"order": "spins opposed in half of the W1–W2 pairs at 3.31 Å, half of the W2–W2 pairs at 3.33 Å, half of the W1–W2 pairs at 3.79 Å and none of the W2–W2 pairs at 4.28 Å", "energy_meV_per_magnetic_atom": 8.6}]}, "ground_state": {"method": "r²SCAN+U", "program": "dft", "energy_above_hull_meV_per_atom": 11}, "notes_on_the_results": {"notes": ["By their coarse meshes of k-points, the list's energies can be several meV off.", "The magnetic order is undecided, since the lowest states are too close to rank with confidence. One of them has a net moment of 3.0 μB per formula unit, and the values are for another. Spins are parallel out to 3.30 Å, and opposed in half of the W2–W2 pairs at 3.33 Å and in half of the W1–W2 pairs at 3.78 Å. The spins form (110) layers 1.6 to 2.1 Å apart, three up and three down. The pairs that O or F bridges at over 140° are W–O–W at 3.79 Å (140 to 180°), 2/7 opposed; and W–F–W at 4.27 Å (180°), all opposed.", "This is the lowest state found from 16 collinear starts. The list's distances and energies, per W, are from rougher runs with fewer k-points, on the structure relaxed from parallel spins. With the two compared states relaxed and with the full k-points, this state lies 3.4 meV per W below parallel spins. The list leaves out further states, from +11.2 up.", "The electrons with a U may settle in several states, and this is the lowest that a search found in this cell.", "A U works against bonds between atoms of Mo or W, and favours moments in their place. In our tests the U stretched the Mo–Mo pairs of four halides 0.6 to 0.7 Å beyond their measured lengths, which r²SCAN alone missed by 0.2 to 0.3. It stretched two other crystals' by 0.2, and left several as they were. In this crystal, atoms of Mo or W have moments, and their polyhedra share edges or faces. Not all such neighbours really bond. But if these do, their moments, their couplings and the gap may be false, and a form with shorter bonds may be more stable. An oxide may also seem much more stable than it is: of 36 with such moments, the U lowered the energy above the hull in 28, and by over 100 meV per atom in 11.", "The crystal comes out as a metal with its U, which suits insulators: a U favours moments, and an order of charges or orbitals that would open a gap can be missed."]}}